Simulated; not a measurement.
{"formula": "ReOF4", "space_group": "C2/c", "property": "magnetic ground state among collinear orders", "method": {"name": "r²SCAN+rVV10", "program": "dft", "known_error": "On insulators without a U in our tests, it told rightly whether a magnet has a net moment or is an antiferromagnet in 124 of 135, missed measured ordered moments by 0.4 μB on average, and gave an order to 9 of 22 that really have none. Its competing phases and elements may have used any of our builds. Put on one zero, their energies agreed within 0.13 meV per atom in nine of ten, but about one magnetic run in fifty ended in another state."}, "notes": ["The moments are spins alone, and a site's is that within a sphere whose radius is about 0.4 of its atom's shortest bond. That holds only a third to three quarters of a 4d or 5d ion's spin.", "A label such as Re1 counts that element's sites, in the structure's order.", "The values with spin–orbit coupling rest on a further run, with no atom moved and the spins started along c. All the others leave it out.", "Without a U, the gap in r²SCAN+rVV10 of a compound with moments on an open d shell can be several times too narrow.", "With spin–orbit coupling a gap in r²SCAN+rVV10 is usually too narrow, so it needn't be nearer the real one than the gap without.", "The magnetic orders were compared without spin–orbit coupling, which is strong on Re, and can change which is lowest."], "caution": "Some of these results are doubtful; see the notes after them.", "values": {"magnetic_order": "antiferromagnetic", "kind_of_order_is_decided_in_this_method": false, "net_moment_μB_per_formula_unit": 0.0, "site_moments_μB": {"Re1": [0.34, -0.34], "Re2": [0.34, -0.34], "O1": [0.06, -0.06], "O2": [0.06, -0.06], "F1": [0.07, -0.07], "F2": [0.07, -0.07], "F3": [0.03, -0.03], "F5": [0.06, -0.06], "F6": [0.06, -0.06], "F7": [0.06, -0.06], "F8": [0.06, -0.06]}, "with_spin_orbit": {"sizes_of_spin_moments_μB": {"Re": 0.33}}, "without_it_on_the_same_k_points": {"sizes_of_spin_moments_μB": {"Re": 0.34}}, "list_of_orders": [{"order": "spins opposed in all of the Re1–Re2 pairs at 3.97 Å, all of the Re2–Re2 pairs at 4.44 Å, all at 4.99 Å and none of the Re1–Re1 pairs at 5.21 Å", "energy_meV_per_magnetic_atom": -0.5}, {"order": "the ground state's order (spins opposed in none of the Re1–Re2 pairs at 3.97 Å, all of the Re2–Re2 pairs at 4.44 Å, none at 4.99 Å and all of the Re1–Re1 pairs at 5.21 Å)", "energy_meV_per_magnetic_atom": -0.5}, {"order": "spins opposed in half of the Re1–Re2 pairs at 3.97 Å, all of the Re2–Re2 pairs at 4.44 Å, all at 4.99 Å and all of the Re1–Re1 pairs at 5.21 Å", "energy_meV_per_magnetic_atom": -0.5}, {"order": "parallel spins", "energy_meV_per_magnetic_atom": 0}]}, "structure": {"cell": {"a": 18.203, "b": 5.491, "c": 14.286, "beta": 113.59}, "sites": [["Re", "8f", 0.1102, 0.0867, 0.181], ["Re", "8f", 0.136, 0.4126, 0.8921], ["O", "8f", 0.1309, 0.1284, 0.6152], ["O", "8f", 0.1772, 0.375, 0.4782], ["F", "8f", 0.0015, 0.1453, 0.1084], ["F", "8f", 0.0373, 0.3544, 0.8973], ["F", "8f", 0.0794, 0.3862, 0.2739], ["F", "8f", 0.0794, 0.1123, 0.7715], ["F", "8f", 0.1306, 0.3662, 0.1231], ["F", "8f", 0.1724, 0.1302, 0.9676], ["F", "8f", 0.2096, 0.3591, 0.834], ["F", "8f", 0.2051, 0.1409, 0.2941]], "relaxed_in": "r²SCAN+rVV10", "starting_structure": "a measured one from the Crystallography Open Database"}, "ground_state": {"method": "r²SCAN+rVV10", "program": "dft", "energy_above_hull_meV_per_atom": 0}, "notes_on_the_results": {"notes": ["By their coarse meshes of k-points, the list's energies can be several meV off.", "The lowest orders that were compared lie within 1 meV per magnetic atom of each other, so in this method the crystal would order only below about 10 K, if at all, unless other pairs of spins couple more strongly.", "Its volume ends 8% smaller than in the measured structure from which it began. The calculation leaves out thermal and zero-point expansion.", "The magnetic order is undecided, since the lowest states are too close to rank with confidence. One of them has a net moment of 0.5 μB per formula unit, and the values are for another. Spins are parallel out to 3.97 Å, and opposed in all of the Re2–Re2 pairs at 4.44 Å and in all of the Re1–Re2 pairs at 4.69 Å. The spins form alternating (010) layers, 1.0 to 1.8 Å apart.", "This is the lowest state found from 55 collinear starts. The list's distances and energies, per Re, are from rougher runs with fewer k-points, on the structure relaxed from parallel spins. With the two compared states relaxed and with the full k-points, this state lies 0.5 meV per Re below parallel spins. In the rougher runs, an opposed order at −0.4 meV per Re has a gap in r²SCAN+rVV10 that is 0.15 eV wider than parallel spins'. The list leaves out further states, from −0.5 up.", "The ground state's band edges weren't searched for again with spin–orbit coupling, so its gap with that may be too wide."]}}